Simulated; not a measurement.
{"formula": "CuZnP2O7", "space_group": "P2_1/c", "property": "magnetic ground state among collinear orders", "method": {"name": "r²SCAN", "program": "dft", "known_error": "On insulators without a U in our tests, it told rightly whether a magnet has a net moment or is an antiferromagnet in 124 of 135, missed measured ordered moments by 0.4 μB on average, and gave an order to 9 of 22 that really have none. Its competing phases and elements may have used any of our builds. Put on one zero, their energies agreed within 0.13 meV per atom in nine of ten, but about one magnetic run in fifty ended in another state."}, "notes": ["The moments are spins alone, and a site's is that within a sphere whose radius is about 0.4 of its atom's shortest bond.", "A label such as O1 counts that element's sites, in the structure's order."], "caution": "Some of these results are doubtful; see the notes after them.", "structure": {"cell": {"a": 6.898, "b": 8.224, "c": 9.055, "beta": 111.68}, "sites": [["Cu", "4e", 0.216, 0.0593, 0.3427], ["Zn", "4e", 0.2646, 0.0655, 0.8941], ["P", "4e", 0.046, 0.7266, 0.9744], ["P", "4e", 0.4475, 0.7334, 0.2626], ["O", "4e", 0.0037, 0.5881, 0.8538], ["O", "4e", 0.0699, 0.6103, 0.407], ["O", "4e", 0.1202, 0.2347, 0.4503], ["O", "4e", 0.257, 0.671, 0.1107], ["O", "4e", 0.3693, 0.2418, 0.2953], ["O", "4e", 0.4003, 0.6047, 0.8173], ["O", "4e", 0.4818, 0.5982, 0.3844]], "relaxed_in": "r²SCAN", "starting_structure": "a calculated one from the Alexandria database"}, "values": {"magnetic_order": "antiferromagnetic", "kind_of_order_is_decided_in_this_method": true, "net_moment_μB_per_formula_unit": 0.0, "site_moments_μB": {"Cu": [0.72, -0.72], "O1": [0.06, -0.06], "O3": [0.05, -0.05], "O5": [0.04, -0.04], "O6": [0.03, -0.03]}, "list_of_orders": [{"order": "spins opposed in all of the Cu–Cu pairs at 4.02 Å, none at 4.92 Å and none at 4.99 Å", "energy_meV_per_magnetic_atom": -5.6}, {"order": "the ground state's order (spins opposed in none of the Cu–Cu pairs at 4.02 Å, none at 4.92 Å and all at 4.99 Å)", "energy_meV_per_magnetic_atom": -5.5}, {"order": "spins opposed in all of the Cu–Cu pairs at 4.02 Å, all at 4.92 Å and all at 4.99 Å", "energy_meV_per_magnetic_atom": -5.4}, {"order": "spins opposed in none of the Cu–Cu pairs at 4.02 Å, all at 4.92 Å and none at 4.99 Å", "energy_meV_per_magnetic_atom": -5.4}, {"order": "parallel spins", "energy_meV_per_magnetic_atom": 0}]}, "ground_state": {"method": "r²SCAN", "program": "dft", "energy_above_hull_meV_per_atom": 0}, "notes_on_the_results": {"notes": ["By their coarse meshes of k-points, the list's energies can be several meV off.", "Spins are parallel out to 4.92 Å, and opposed in all of the Cu–Cu pairs at 4.99 Å and in all at 5.51 Å. The spins form alternating (101) layers, 2.2 Å apart.", "This is the lowest state found from 14 collinear starts. The list's distances and energies, per Cu, are from rougher runs with fewer k-points, on the structure relaxed from parallel spins. With the full k-points, and relaxed only where that promised a gain, this state lies 5.4 meV per Cu below parallel spins. Relaxing this order promised next to no gain, so its structure is the one to which the parallel start relaxed. The order that is lowest in the list has no final run to set against this one, so the pattern of the opposed spins is in doubt. The list leaves out further states, from −2.9 up.", "Without a U, the gap in r²SCAN of a compound with moments on an open d shell can be several times too narrow."]}}